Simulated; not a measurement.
{"formula": "Sc2GaF9", "space_group": "P-3m1", "property": "elastic stiffness", "method": {"name": "r²SCAN, from the stresses under strains of about 1% with the atoms relaxed, at 0 K", "program": "dft", "known_error": "In our tests of r²SCAN on semiconductors and insulators without moments, the bulk modulus was typically 6% from the measured one (167 crystals), and the shear modulus 4%, mostly too high (57)."}, "notes": ["The constants are the independent ones, in Voigt's notation, with x along a and y in the plane of a and b.", "The first three moduli are a polycrystal's, as Hill's means of Reuss's and Voigt's bounds, and they give the sound speeds and the Debye temperature. The hydrostatic bulk modulus is a single crystal's, in the limit of zero pressure. The minimum conductivity is Cahill's estimate of what vibrations alone would carry in the same solid fully disordered, at high temperature, and isn't the crystal's.", "An elastically stable crystal can still have unstable vibrations.", "The remaining notes are on the crystal's structure and ground state.", "The gap of a halide in r²SCAN is typically 25 to 35% too narrow, by our tests."], "caution": "Some of these results are doubtful; see the notes after them.", "structure": {"cell": {"a": 5.568, "c": 6.831}, "sites": [["Sc", "2d", "1/3", "2/3", 0.3244], ["Ga", "1a", 0, 0, 0], ["F", "3f", 0.5, 0, 0.5], ["F", "6i", 0.1603, 0.8397, 0.1582]], "relaxed_in": "r²SCAN", "starting_structure": "a calculated one, made by putting other elements into a structure from the Materials Project or the Crystallography Open Database and relaxing it with the learned potential PET-OMat"}, "values": {"bulk_modulus_GPa": 107, "shear_modulus_GPa": 48.4, "young_modulus_GPa": 126, "poisson_ratio": 0.3, "elastically_stable": true, "elastic_constants_GPa": {"C11": 170, "C12": 58.6, "C13": 91.4, "C33": 138, "C44": 88.9, "C14": -46.5}, "density_g_per_cm3": 2.99, "hydrostatic_bulk_modulus_GPa": 107, "bulk_modulus_bounds_GPa": [107, 107], "shear_modulus_bounds_GPa": [34.2, 62.6], "universal_anisotropy_index": 4.2, "bulk_over_shear_modulus": 2.21, "young_moduli_along_x_y_z_GPa": [79.8, 79.8, 65.1], "linear_compressibilities_along_x_y_z_per_TPa": [3.13, 3.13, 3.11], "longitudinal_sound_speed_km_per_s": 7.57, "transverse_sound_speed_km_per_s": 4.02, "mean_sound_speed_km_per_s": 4.49, "debye_temperature_K": 539, "minimum_lattice_thermal_conductivity_W_per_m_K": 1.4}, "ground_state": {"method": "r²SCAN", "program": "dft", "energy_above_hull_meV_per_atom": 5, "magnetic_order": "none"}, "notes_on_the_results": {"notes": ["The crystal is so anisotropic that its polycrystal's shear modulus, and what follows from that, is only a rough guide."]}, "run_times": {"this_property": ["r²SCAN relaxation in a fixed cell for the elastic constants, 4 runs (12 atoms, 135 k-points, 4 steps): 10 to 13 s each on 16 vCPUs (AMD EPYC), summing to 47 s."]}}